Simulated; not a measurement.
{"formula": "ZnGeAsP", "space_group": "I2_12_12_1", "property": "effective masses", "method": {"name": "r²SCAN without spin–orbit coupling or phonons, as the bare bands' conductivity masses, averaged over each edge's carriers at 300 K", "program": "The DFT code and BoltzTraP2 26.3.1", "known_error": "In our tests against HSE06 with spin–orbit coupling, r²SCAN's mean masses were 8% off for the electrons of 12 semiconductors and 13% off for the holes of nine, which were mostly too light."}, "notes": ["A carrier's mass is the harmonic mean over directions.", "The distance to the next band is the least at one k-point, among the states within 0.1 eV of the edge.", "Coordinates of k are in the reciprocal axes of the conventional cell.", "The remaining notes are on the crystal's structure and ground state.", "The gap in r²SCAN is typically 20 to 30% too narrow, by our tests."], "values": {"electron_mass_mₑ": 0.25, "electron_masses_by_direction_mₑ": {"along a": 0.24, "along b": 0.25, "along c": 0.25}, "electron_density_of_states_mass_mₑ": 0.48, "effective_density_of_conduction_states_at_300_K_per_cm3": 8.3e+18, "conduction_bottom_at": "zone-boundary point k = (0.5, 0.5, 0)", "distance_to_the_next_conduction_band_eV": 0.06, "hole_mass_mₑ": 0.37, "hole_masses_by_direction_mₑ": {"along a": 0.36, "along c": 0.36, "along b": 0.38}, "hole_density_of_states_mass_mₑ": 0.65, "effective_density_of_valence_states_at_300_K_per_cm3": 1.3e+19, "valence_top_at": "Γ", "distance_to_the_next_valence_band_eV": 0.01}, "structure": {"cell": {"a": 5.535, "b": 5.574, "c": 10.973}, "sites": [["Zn", "4c", 0, 0.25, 0.1167], ["Ge", "4c", 0, 0.25, 0.6223], ["As", "4a", 0.7532, 0, 0.25], ["P", "4b", 0.25, 0.9919, 0]], "relaxed_in": "r²SCAN", "starting_structure": "a calculated one from the Materials Project"}, "ground_state": {"method": "r²SCAN", "program": "dft", "energy_above_hull_meV_per_atom": 7, "magnetic_order": "none"}, "run_times": {"this_property": ["r²SCAN single point with band energies (8 atoms, 72 k-points, bands at 65 k-points): 21 s on 4 vCPUs (Intel Xeon).", "r²SCAN single point with band energies, 5 runs (8 atoms, 72 k-points): from 17 s (bands at 262 k-points) to 27 s (bands at 320 k-points) on 16 vCPUs, summing to 1.8 min.", "BoltzTraP2, band interpolation and Boltzmann transport (8 atoms, 6 bands, 827 irreducible k-points): 45 s on 4 vCPUs (AMD EPYC).", "Together these used 33 vCPU-minutes."]}}